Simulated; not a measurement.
{"formula": "BaScMgBi2", "space_group": "I-4m2", "property": "Bader charges", "method": {"name": "r²SCAN+rVV10, with Bader's analysis of the density", "program": "our DFT code", "known_error": "In our tests on over 100 crystals, our DFT code's and VASP's mean charges of an element differed by 0.01 e in the median, and by about 0.3 e at most, in perchlorates, where our DFT code's match a calculation with all the electrons."}, "notes": ["A Bader charge is not an oxidation state: in a salt it's usually smaller, and in an alloy it also counts how the atoms share the space.", "Our own script averages the atoms' charges, and gives any maximum of the density on a bond between two like atoms of a non-metal or metalloid to those atoms.", "Electrons between the atoms, as in an electride, count as an atom's unless the density has a maximum there.", "The values leave out spin–orbit coupling."], "caution": "The crystal's structure or ground state is in some doubt; see the notes after the results.", "values": {"mean_charges_e": {"Ba": 1.29, "Sc": 1.37, "Mg": 1.45, "Bi": -2.05}, "mean_basin_volumes_Å3": {"Ba": 31.2, "Sc": 15.1, "Mg": 8.3, "Bi": 52.6}}, "structure": {"cell": {"a": 4.642, "c": 14.833}, "sites": [["Ba", "2a", 0, 0, 0], ["Sc", "2c", 0, 0.5, 0.25], ["Mg", "2d", 0, 0.5, 0.75], ["Bi", "4e", 0, 0, 0.3738]], "relaxed_in": "r²SCAN+rVV10", "starting_structure": "a calculated one from the Alexandria database"}, "ground_state": {"method": "r²SCAN+rVV10", "program": "our DFT code", "energy_above_hull_meV_per_atom": 67, "magnetic_order": "antiferromagnetic", "kind_of_order_is_decided_in_this_method": false}, "notes_on_the_results": {"notes": ["The remaining notes are on the crystal's structure and ground state.", "The magnetic order is undecided, since the lowest states are too close to rank with confidence. DFT often gives a metal weak moments that the real one lacks, so this one's may not be real.", "In its magnetic order, a distortion shifts atoms by up to 0.05 Å, which is averaged out in the structure that is given."]}, "run_times": {"this_property": ["Our DFT code, r²SCAN+rVV10 single point with Bader charges (20 atoms, 144 k-points, spin-polarised): 8.8 min on 16 vCPUs (Intel Xeon)."]}}